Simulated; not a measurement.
{"series": "XPS lines: F on the dangling bonds in a stack of nitrided SiO₂ on Si(001)", "what_changes": "the site. The atom with the hole differs too, as each member says", "about": "These values are gathered from the members' own records, and the series may have further members that aren't given here. A pair of members is compared in the methods that have both. The methods disagree on it if two put it in opposite orders, each by more than any stated margin, and it's otherwise too close to tell if one is within that margin. Signs are counted likewise. A percentage is null where the mean size is within the margin. Agreement between methods doesn't show that they're right.", "quantities": [{"quantity": "the change that the defect makes in an atom's Si 2p binding energy, in eV, with the defect in charge 0", "methods_and_checks": ["XPS binding energies by ΔSCF in VASP 6.6.1, with plane waves to 420 eV and PAW potentials, in the screened hybrid HSE06, the meta-GGA r²SCAN and the GGA PBEsol, each self-consistent. A binding energy is the total energy with one core electron taken from one atom, less the ground state's, with the atoms held. The valence electrons relax about the hole. The hole is spherical and has no spin, and the other core electrons are frozen, so there are no multiplets, spin–orbit splittings, satellites or widths. The structures were relaxed beforehand in our DFT code's HSE06. The runs have the one k-point (¼, ¼, ¼). The electron leaves the cell, and the hole's periodic images are removed by this study's own solution of Komsa and Pasquarello's model, with the layers' calculated optical permittivities. That leaves a lone hole at its nearest interface, with the thick layer on each side going on for ever, and with any layer of under 8.5 Å between them as it is. No layer has free carriers. The defect has the lowest form that a search found near its site, from starts that were built by rule or proposed by learned potentials. It's named as it was built, and its bonds show what it became. Only a few of the added and near atoms have a hole. Most near ones were picked for a bond to an added atom or for the largest change of their potential in our DFT code, so they aren't typical. Each charge has the spin that a search for lower electronic states found in our DFT code, and keeps it with the hole. Of the charges that stayed at the defect, those given are up to three that HSE06 has lowest as the Fermi level crosses the gap of Si, with the one at its top, and the neutral one of a bare O vacancy. None under −4 was tried, and those over +4 only for some impurities and added protons. The defect's own images are removed by that model too, with static permittivities, and its cell is lined up with the clean stack at the far atoms. Each binding energy is calculated as a difference from the same line in a gas, and put on an absolute scale by the measured Si 2p at 107.3 eV in SiH₄ (as given in Ozaki, arXiv:1607.05544, 2016). A shift uses no measured value. The valence edge of Si is its bulk's, at the layer's middle in the clean stack, in each functional's own bands, and a crystal's includes spin–orbit coupling. Its distance from this cell's last filled level is our DFT code's, with r²SCAN's for PBEsol. A measurement from the Fermi level is higher by that level's height over the edge. Against measurements, this study's HSE06 values (r²SCAN's at metals) were off on average by 0.32 eV (28.4%) in 55 shifts of atoms at interfaces or defects (with the right sign in 50 of the 51 of 0.3 eV or more), 0.33 eV (12.1%) in 16 shifts between layers (with the right sign in 16 of the 16 of 0.3 eV or more) and 0.42 eV (42% of a typical shift of 1 eV) in 38 lines counted from another element's or from a metal's Fermi level. Our marks are 25% with nine right signs in ten for each of the first two groups, and 0.5 eV for the third. By those, the first misses. Without GeO₂'s values, whose miss led us to change Ge's PAW file, the first group was 0.29 eV (26.6%) off, and the first misses. 49 more measured values have no calculated one. A measured peak's assignment to a bonding is itself often inferred, and some were measured on another shell, as Ga's and Ge's 3d. Of the shifts in the first two groups, Si's 36 were 0.20 eV (10.8%) off. As a test of the frozen core, HSE06's shifts between gas molecules were set against all-electron ΔSCF in PySCF: Si 2p was, on average over 5 shifts, 0.26 eV (12%) too large. Each value is one atom's, in one small model, and atoms of one bonding differ by a few tenths of an eV in a glass. The core is frozen but for the hole."], "members": [{"member": "a dangling bond on N, backed by two Si, with F (built at H146), 2.1 Å into the amorphous SiO₂ from interface 2: Si170, 2.1 Å from the defect's centre, with bonds to three O and one N", "HSE06": 0.22, "r²SCAN": 0.2, "PBEsol": 0.17}, {"member": "a dangling bond on Si, backed by three O, with F (built at H148), 5.6 Å into the amorphous SiO₂ from interface 2: Si147, bonded to the added F, with bonds to three O and one F", "HSE06": 1.03, "r²SCAN": 1.02, "PBEsol": 0.95}, {"member": "a dangling bond on Si, backed by three Si (a model of the Pb1 centre), with F (built at H136), at interface 2: Si5, bonded to the added F, with bonds to three Si and one F", "HSE06": 1.02, "r²SCAN": 1.0, "PBEsol": 0.92}, {"member": "a dangling bond on Si, backed by three Si, with F (built at H133), 0.6 Å into the Si from interface 1: Si124, bonded to the added F, with bonds to three Si and one F", "HSE06": 0.99, "r²SCAN": 0.98, "PBEsol": 0.91}], "agreement": {"margin": 0.1, "all methods": {"on_each_member's_sign": {"agree": 4, "disagree": 0}, "on_each_pair's_order": {"agree": 3, "disagree": 0, "too_close_to_tell": 3}}, "r²SCAN against HSE06": {"on_each_member's_sign": {"agree": 4, "disagree": 0}, "on_each_pair's_order": {"agree": 3, "disagree": 0, "too_close_to_tell": 3}, "mean_difference": -0.015, "mean_absolute_difference_as_percent_of_the_mean_size": 1.8, "mean_absolute_difference_in_changes_between_members_as_percent_of_their_mean_size": 1.6}, "PBEsol against HSE06": {"on_each_member's_sign": {"agree": 4, "disagree": 0}, "on_each_pair's_order": {"agree": 3, "disagree": 0, "too_close_to_tell": 3}, "mean_difference": -0.0775, "mean_absolute_difference_as_percent_of_the_mean_size": 9.5, "mean_absolute_difference_in_changes_between_members_as_percent_of_their_mean_size": 6.1}}}, {"quantity": "the added atom's F 1s binding energy from the valence edge of Si, in eV, with the defect in charge 0", "methods_and_checks": ["XPS binding energies by ΔSCF in VASP 6.6.1, with plane waves to 420 eV and PAW potentials, in the screened hybrid HSE06, the meta-GGA r²SCAN and the GGA PBEsol, each self-consistent. A binding energy is the total energy with one core electron taken from one atom, less the ground state's, with the atoms held. The valence electrons relax about the hole. The hole is spherical and has no spin, and the other core electrons are frozen, so there are no multiplets, spin–orbit splittings, satellites or widths. The structures were relaxed beforehand in our DFT code's HSE06. The runs have the one k-point (¼, ¼, ¼). The electron leaves the cell, and the hole's periodic images are removed by this study's own solution of Komsa and Pasquarello's model, with the layers' calculated optical permittivities. That leaves a lone hole at its nearest interface, with the thick layer on each side going on for ever, and with any layer of under 8.5 Å between them as it is. No layer has free carriers. The defect has the lowest form that a search found near its site, from starts that were built by rule or proposed by learned potentials. It's named as it was built, and its bonds show what it became. Only a few of the added and near atoms have a hole. Most near ones were picked for a bond to an added atom or for the largest change of their potential in our DFT code, so they aren't typical. Each charge has the spin that a search for lower electronic states found in our DFT code, and keeps it with the hole. Of the charges that stayed at the defect, those given are up to three that HSE06 has lowest as the Fermi level crosses the gap of Si, with the one at its top, and the neutral one of a bare O vacancy. None under −4 was tried, and those over +4 only for some impurities and added protons. The defect's own images are removed by that model too, with static permittivities, and its cell is lined up with the clean stack at the far atoms. Each binding energy is calculated as a difference from the same line in a gas, and put on an absolute scale by the measured F 1s at 694.23 eV in HF (as given in Huang, J. Chem. Theory Comput., 20, 7990, 2024). A shift uses no measured value. The valence edge of Si is its bulk's, at the layer's middle in the clean stack, in each functional's own bands, and a crystal's includes spin–orbit coupling. Its distance from this cell's last filled level is our DFT code's, with r²SCAN's for PBEsol. A measurement from the Fermi level is higher by that level's height over the edge. Against measurements, this study's HSE06 values (r²SCAN's at metals) were off on average by 0.32 eV (28.4%) in 55 shifts of atoms at interfaces or defects (with the right sign in 50 of the 51 of 0.3 eV or more), 0.33 eV (12.1%) in 16 shifts between layers (with the right sign in 16 of the 16 of 0.3 eV or more) and 0.42 eV (42% of a typical shift of 1 eV) in 38 lines counted from another element's or from a metal's Fermi level. Our marks are 25% with nine right signs in ten for each of the first two groups, and 0.5 eV for the third. By those, the first misses. Without GeO₂'s values, whose miss led us to change Ge's PAW file, the first group was 0.29 eV (26.6%) off, and the first misses. 49 more measured values have no calculated one. A measured peak's assignment to a bonding is itself often inferred, and some were measured on another shell, as Ga's and Ge's 3d. As a test of the frozen core, HSE06's shifts between gas molecules were set against all-electron ΔSCF in PySCF: F 1s was, on average over 9 shifts, 0.05 eV (3%) off, mostly too large. Each value is one atom's, in one small model, and atoms of one bonding differ by a few tenths of an eV in a glass. The core is frozen but for the hole."], "members": [{"member": "a dangling bond on Si, backed by three O, with F (built at H148), 5.6 Å into the amorphous SiO₂ from interface 2: F263, added, with bonds to one Si", "HSE06": 686.29, "r²SCAN": 686.67, "PBEsol": 686.71}, {"member": "a dangling bond on Si, backed by three Si (a model of the Pb1 centre), with F (built at H136), at interface 2: F263, added, with bonds to one Si", "HSE06": 685.04, "r²SCAN": 685.38, "PBEsol": 685.46}, {"member": "a dangling bond on Si, backed by three Si, with F (built at H133), 0.6 Å into the Si from interface 1: F263, added, with bonds to one Si", "HSE06": 684.92, "r²SCAN": 685.27, "PBEsol": 685.37}], "agreement": {"margin": 0.1, "all methods": {"on_each_member's_sign": {"agree": 3, "disagree": 0}, "on_each_pair's_order": {"agree": 2, "disagree": 0, "too_close_to_tell": 1}}, "r²SCAN against HSE06": {"on_each_member's_sign": {"agree": 3, "disagree": 0}, "on_each_pair's_order": {"agree": 3, "disagree": 0}, "mean_difference": 0.357, "mean_absolute_difference_as_percent_of_the_mean_size": 0.1, "mean_absolute_difference_in_changes_between_members_as_percent_of_their_mean_size": 2.9}, "PBEsol against HSE06": {"on_each_member's_sign": {"agree": 3, "disagree": 0}, "on_each_pair's_order": {"agree": 2, "disagree": 0, "too_close_to_tell": 1}, "mean_difference": 0.43, "mean_absolute_difference_as_percent_of_the_mean_size": 0.1, "mean_absolute_difference_in_changes_between_members_as_percent_of_their_mean_size": 2.2}}}, {"quantity": "the change that the defect makes in an atom's O 1s binding energy, in eV, with the defect in charge 0", "methods_and_checks": ["XPS binding energies by ΔSCF in VASP 6.6.1, with plane waves to 420 eV and PAW potentials, in the screened hybrid HSE06, the meta-GGA r²SCAN and the GGA PBEsol, each self-consistent. A binding energy is the total energy with one core electron taken from one atom, less the ground state's, with the atoms held. The valence electrons relax about the hole. The hole is spherical and has no spin, and the other core electrons are frozen, so there are no multiplets, spin–orbit splittings, satellites or widths. The structures were relaxed beforehand in our DFT code's HSE06. The runs have the one k-point (¼, ¼, ¼). The electron leaves the cell, and the hole's periodic images are removed by this study's own solution of Komsa and Pasquarello's model, with the layers' calculated optical permittivities. That leaves a lone hole at its nearest interface, with the thick layer on each side going on for ever, and with any layer of under 8.5 Å between them as it is. No layer has free carriers. The defect has the lowest form that a search found near its site, from starts that were built by rule or proposed by learned potentials. It's named as it was built, and its bonds show what it became. Only a few of the added and near atoms have a hole. Most near ones were picked for a bond to an added atom or for the largest change of their potential in our DFT code, so they aren't typical. Each charge has the spin that a search for lower electronic states found in our DFT code, and keeps it with the hole. Of the charges that stayed at the defect, those given are up to three that HSE06 has lowest as the Fermi level crosses the gap of Si, with the one at its top, and the neutral one of a bare O vacancy. None under −4 was tried, and those over +4 only for some impurities and added protons. The defect's own images are removed by that model too, with static permittivities, and its cell is lined up with the clean stack at the far atoms. Each binding energy is calculated as a difference from the same line in a gas, and put on an absolute scale by the measured O 1s at 539.9 eV in H₂O (as given in Huang, J. Chem. Theory Comput., 20, 7990, 2024). A shift uses no measured value. The valence edge of Si is its bulk's, at the layer's middle in the clean stack, in each functional's own bands, and a crystal's includes spin–orbit coupling. Its distance from this cell's last filled level is our DFT code's, with r²SCAN's for PBEsol. A measurement from the Fermi level is higher by that level's height over the edge. Against measurements, this study's HSE06 values (r²SCAN's at metals) were off on average by 0.32 eV (28.4%) in 55 shifts of atoms at interfaces or defects (with the right sign in 50 of the 51 of 0.3 eV or more), 0.33 eV (12.1%) in 16 shifts between layers (with the right sign in 16 of the 16 of 0.3 eV or more) and 0.42 eV (42% of a typical shift of 1 eV) in 38 lines counted from another element's or from a metal's Fermi level. Our marks are 25% with nine right signs in ten for each of the first two groups, and 0.5 eV for the third. By those, the first misses. Without GeO₂'s values, whose miss led us to change Ge's PAW file, the first group was 0.29 eV (26.6%) off, and the first misses. 49 more measured values have no calculated one. A measured peak's assignment to a bonding is itself often inferred, and some were measured on another shell, as Ga's and Ge's 3d. Of the shifts in the first two groups, O's 12 were 0.50 eV (32.1%) off. As a test of the frozen core, HSE06's shifts between gas molecules were set against all-electron ΔSCF in PySCF: O 1s was, on average over 15 shifts, 0.02 eV (1%) off. Each value is one atom's, in one small model, and atoms of one bonding differ by a few tenths of an eV in a glass. The core is frozen but for the hole."], "members": [{"member": "a dangling bond on Si, backed by three O, with F (built at H148), 5.6 Å into the amorphous SiO₂ from interface 2: O206, 2.0 Å from the defect's centre, with bonds to two Si", "HSE06": 0.37, "r²SCAN": 0.35, "PBEsol": 0.34}, {"member": "a dangling bond on Si, backed by three Si (a model of the Pb1 centre), with F (built at H136), at interface 2: O239, 4.0 Å from the defect's centre, with bonds to two Si", "HSE06": -0.08, "r²SCAN": -0.07, "PBEsol": -0.06}, {"member": "a dangling bond on Si, backed by three Si, with F (built at H133), 0.6 Å into the Si from interface 1: O218, 3.4 Å from the defect's centre, with bonds to two Si", "HSE06": -0.1, "r²SCAN": -0.09, "PBEsol": -0.09}], "agreement": {"margin": 0.1, "all methods": {"on_each_member's_sign": {"agree": 1, "disagree": 0, "too_close_to_tell": 2}, "on_each_pair's_order": {"agree": 2, "disagree": 0, "too_close_to_tell": 1}}, "r²SCAN against HSE06": {"on_each_member's_sign": {"agree": 1, "disagree": 0, "too_close_to_tell": 2}, "on_each_pair's_order": {"agree": 2, "disagree": 0, "too_close_to_tell": 1}, "mean_difference": 0.0, "mean_absolute_difference_as_percent_of_the_mean_size": 7.3, "mean_absolute_difference_in_changes_between_members_as_percent_of_their_mean_size": 6.4}, "PBEsol against HSE06": {"on_each_member's_sign": {"agree": 1, "disagree": 0, "too_close_to_tell": 2}, "on_each_pair's_order": {"agree": 2, "disagree": 0, "too_close_to_tell": 1}, "mean_difference": 0.0, "mean_absolute_difference_as_percent_of_the_mean_size": 10.9, "mean_absolute_difference_in_changes_between_members_as_percent_of_their_mean_size": 10.6}}}]}